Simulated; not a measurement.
{"formula": "Tl4CeBi3S8", "space_group": "R-3m", "property": "magnetic ground state among collinear orders", "method": {"name": "r²SCAN+rVV10", "program": "dft", "known_error": "On compounds of Ce, Yb and the actinides in our tests, it told rightly whether a magnet has a net moment or is an antiferromagnet in 29 of 41, and gave moments to 30 of 43 that have no magnetic order. Its competing phases and elements may have used any of our builds. Put on one zero, their energies agreed within 0.13 meV per atom in nine of ten, but about one magnetic run in fifty ended in another state."}, "notes": ["The moments are spins alone, and a site's is that within a sphere whose radius is about 0.4 of its atom's shortest bond.", "The values with spin–orbit coupling rest on a further run, with no atom moved and the spins started along c. All the others leave it out. A small change in Ce's spin doesn't show that the coupling matters little.", "r²SCAN leaves the 4f electron of trivalent Ce at the Fermi level, which can make an insulator a metal. A partly filled 4f shell has several states in r²SCAN, and a calculation can end in one that is up to 0.1 eV per atom above the lowest.", "Beside the open 4f shell of trivalent Ce, Eu or Yb, the gap in r²SCAN+rVV10 usually opens at the 4f levels, and was 4 to 8 times too narrow in our tests on five oxides.", "The moment on Ce is the spin alone, without the orbital moment, which opposes the spin and is usually larger."], "caution": "Some of these results are doubtful; see the notes after them.", "values": {"magnetic_order": "antiferromagnetic", "kind_of_order_is_decided_in_this_method": false, "net_moment_μB_per_formula_unit": 0.0, "site_moments_μB": {"Ce": [0.97, -0.97]}, "with_spin_orbit": {"sizes_of_spin_moments_μB": {"Ce": 0.9}}, "without_it_on_the_same_k_points": {"sizes_of_spin_moments_μB": {"Ce": 0.97}}, "list_of_orders": [{"order": "the ground state's order (spins opposed in 2/3 of the Ce–Ce pairs at 8.24 Å and 1/3 at 8.77 Å)", "energy_meV_per_magnetic_atom": -0.5}, {"order": "spins opposed in 2/3 of the Ce–Ce pairs at 8.24 Å and 2/3 at 8.77 Å", "energy_meV_per_magnetic_atom": -0.4}, {"order": "spins opposed in none of the Ce–Ce pairs at 8.24 Å and all at 8.77 Å", "energy_meV_per_magnetic_atom": -0.1}, {"order": "parallel spins", "energy_meV_per_magnetic_atom": 0}]}, "structure": {"cell": {"a": 8.241, "c": 22.105}, "sites": [["Tl", "3a", 0, 0, 0], ["Tl", "9e", 0.5, 0, 0], ["Ce", "3b", 0, 0, 0.5], ["Bi", "9d", 0.5, 0, 0.5], ["S", "6c", 0, 0, 0.2375], ["S", "18h", 0.167, 0.833, 0.5701]], "relaxed_in": "r²SCAN+rVV10", "starting_structure": "a calculated one from the Alexandria database"}, "ground_state": {"method": "r²SCAN+rVV10", "program": "dft", "energy_above_hull_meV_per_atom": 0}, "notes_on_the_results": {"notes": ["By their coarse meshes of k-points, the list's energies can be several meV off.", "The magnetic order is undecided, since the lowest states are too close to rank with confidence. One of them has a net moment of 1.0 μB per formula unit, and the values are for another. Spins are opposed in 2/3 of the Ce–Ce pairs at 8.24 Å and in 1/3 at 8.77 Å. The spins form alternating (101) layers, 6.8 Å apart. With its spins parallel, the net moment is 0.98 μB per formula unit, which counts the spin outside the spheres too. The spins lie 8.2 Å or more apart and hardly couple, so they would be paramagnetic at all but the lowest temperatures.", "This is the lowest state found from seven collinear starts. The list's distances and energies, per Ce, are from rougher runs with fewer k-points, on the structure relaxed from parallel spins. With the full k-points, and relaxed only where that promised a gain, this state lies 1.6 meV per Ce below parallel spins. Relaxing this order promised next to no gain, so its structure is the one to which the parallel start relaxed. The list leaves out the state without moments, which lies at +526."]}}